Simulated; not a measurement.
{"formula": "CoMn5(PO4)6", "space_group": "P1", "property": "magnetic ground state among collinear orders", "method": {"name": "r²SCAN+U (U = 2.3 eV on Co and 1.7 eV on Mn)", "program": "dft", "known_error": "On oxides and halides with a U in our tests, it told rightly whether a magnet has a net moment or is an antiferromagnet in 158 of 184, missed measured ordered moments by 0.3 μB on average, and gave an order to 10 of 11 that really have none. Its competing phases and elements may have used any of our builds. Put on one zero, their energies agreed within 0.13 meV per atom in nine of ten, but about one magnetic run in fifty ended in another state."}, "notes": ["The moments are spins alone, and a site's is that within a sphere whose radius is about 0.4 of its atom's shortest bond.", "A label such as Mn2 counts that element's sites, in the structure's order.", "In our tests on oxides, the gap in r²SCAN with a U missed measured ones by 0.5 eV on average, and was about as often too wide as too narrow.", "With a U, an order of the d orbitals can distort a crystal far more than it really does."], "caution": "Some of these results are doubtful; see the notes after them.", "values": {"magnetic_order": "ferrimagnetic", "kind_of_order_is_decided_in_this_method": false, "net_moment_μB_per_formula_unit": 0.0, "site_moments_μB": {"Co": 3.04, "Mn2": -4.27, "Mn4": -2.59, "Mn3": 2.58, "Mn5": 4.23, "Mn1": -3.29, "O7": 0.05, "O6": 0.06, "O8": 0.04, "O9": 0.03, "O23": 0.11, "O21": 0.07, "O22": 0.07, "O5": 0.03}, "list_of_orders": [{"order": "the ground state's order (spins opposed in all of the Co–Mn2 pairs at 2.96 Å, all of the Mn1–Mn5 pairs at 2.97 Å and none of the Mn3–Mn5 pairs at 2.99 Å)", "energy_meV_per_magnetic_atom": -9.4}, {"order": "spins opposed in all of the Co–Mn2 pairs at 2.96 Å, none of the Mn1–Mn5 pairs at 2.97 Å and all of the Mn3–Mn5 pairs at 2.99 Å", "energy_meV_per_magnetic_atom": -6.8}, {"order": "spins opposed in all of the Co–Mn2 pairs at 2.96 Å, none of the Mn1–Mn5 pairs at 2.97 Å and none of the Mn3–Mn5 pairs at 2.99 Å", "energy_meV_per_magnetic_atom": -3.4}, {"order": "Co opposed to Mn (spins opposed in all of the Co–Mn2 pairs at 2.96 Å, none of the Mn1–Mn5 pairs at 2.97 Å and none of the Mn3–Mn5 pairs at 2.99 Å)", "energy_meV_per_magnetic_atom": -2.8}, {"order": "parallel spins", "energy_meV_per_magnetic_atom": 0}]}, "structure": {"cell": {"a": 8.387, "b": 8.428, "c": 8.469, "alpha": 60.33, "beta": 60.34, "gamma": 89.55}, "sites": [["Co", "1a", 0, 0, 0], ["Mn", "1a", 0.3645, 0.7888, 0.4191], ["Mn", "1a", 0.4286, 0.1397, 0.7182], ["Mn", "1a", 0.5051, 0.501, 0.9963], ["Mn", "1a", 0.8637, 0.2847, 0.4247], ["Mn", "1a", 0.9378, 0.6453, 0.7103], ["P", "1a", 0.1787, 0.3894, 0.9304], ["P", "1a", 0.183, 0.6796, 0.2106], ["P", "1a", 0.1913, 0.1093, 0.4922], ["P", "1a", 0.6824, 0.8912, 0.5054], ["P", "1a", 0.6845, 0.6009, 0.2115], ["P", "1a", 0.6872, 0.1909, 0.9108], ["O", "1a", 0.0009, 0.1432, 0.5254], ["O", "1a", 0.002, 0.5199, 0.3272], ["O", "1a", 0.151, 0.5514, 0.7639], ["O", "1a", 0.1673, 0.6898, 0.3945], ["O", "1a", 0.1777, 0.9157, 0.5127], ["O", "1a", 0.1959, 0.8746, 0.0343], ["O", "1a", 0.2013, 0.2266, 0.8945], ["O", "1a", 0.2076, 0.089, 0.673], ["O", "1a", 0.3664, 0.4573, 0.9012], ["O", "1a", 0.3709, 0.2708, 0.2724], ["O", "1a", 0.3711, 0.6452, 0.0862], ["O", "1a", 0.4966, 0.8429, 0.5268], ["O", "1a", 0.4997, 0.6303, 0.3479], ["O", "1a", 0.5055, 0.032, 0.1139], ["O", "1a", 0.6742, 0.0593, 0.5381], ["O", "1a", 0.6765, 0.4017, 0.383], ["O", "1a", 0.6815, 0.2196, 0.7171], ["O", "1a", 0.69, 0.5812, 0.0352], ["O", "1a", 0.6906, 0.7233, 0.6953], ["O", "1a", 0.6955, 0.387, 0.8873], ["O", "1a", 0.8656, 0.9403, 0.2957], ["O", "1a", 0.8681, 0.7601, 0.0798], ["O", "1a", 0.8742, 0.1603, 0.8882], ["O", "1a", 0.9982, 0.3156, 0.1583]], "relaxed_in": "r²SCAN+U (U = 2.3 eV on Co and 1.7 eV on Mn)", "starting_structure": "a calculated one from the Materials Project"}, "ground_state": {"method": "r²SCAN+U", "program": "dft", "energy_above_hull_meV_per_atom": 58}, "notes_on_the_results": {"notes": ["By their coarse meshes of k-points, the list's energies can be several meV off.", "The crystal's relaxation began in space group R3 with 36 atoms in the primitive cell, and didn't keep that symmetry.", "Spins are opposed in all of the Mn1–Mn5 pairs at 2.96 Å and in all of the Co–Mn2 pairs at 2.97 Å.", "This is the lowest state found from 47 collinear starts. The list's distances and energies, per Co or Mn atom, are from rougher runs with fewer k-points, on the structure relaxed from parallel spins. With the two compared states relaxed and with the full k-points, this state lies 9.8 meV per Co or Mn atom below parallel spins. The list leaves out further states, from −2.3 up.", "The electrons with a U may settle in several states, and this is the lowest that a search found in this cell. The orbitals with a U have less symmetry than the starting structure, and the atoms were free to follow."]}}